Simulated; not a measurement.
{"formula": "La2Rh4ZnSn3", "space_group": "P-4m2", "property": "relaxed structure and formation energy", "method": {"name": "r²SCAN", "program": "dft", "known_error": "On alloys and other crystals with few anions or none in our tests, it missed measured formation enthalpies by 0.05 eV per atom and volumes by 1.5% on average. Its competing phases and elements may have used any of our builds. Put on one zero, their energies agreed within 0.13 meV per atom in nine of ten, but about one magnetic run in fifty ended in another state."}, "notes": ["A learned potential took the relaxation's first steps, and DFT finished it. No distortion of lower symmetry was looked for, except any that an order of spins or orbitals brings, so the crystal may be unstable against one.", "The values with spin–orbit coupling rest on a further run, with no atom moved. All the others leave it out.", "The hull is built from a list of measured and predicted phases of these elements, in the same method. Most of those were relaxed by a learned potential and then loosely by DFT, which in a few left the potential's cell as it was.", "In our tests the cohesive energies of 22 transition metals missed by 0.4 eV per atom on average, and a compound carries its elements' errors in proportion.", "The states at the Fermi level are averaged over about 0.1 eV.", "A label such as Rh1 counts that element's sites, in the structure's order.", "Our list of phases has no other structure of this formula, so none was compared.", "r²SCAN puts grey tin, the reference for Sn, about 0.1 eV per atom too far below white tin, the metal (against the real difference in Mehl et al., arXiv:2010.07168). So a metal's formation energy can be about 0.1 eV too high for each Sn atom, as our fit to measured intermetallics also finds, with a wide scatter. That changes its energy above the hull only where elemental Sn is a competing phase."], "values": {"formation_energy_eV_per_atom": -0.761, "energy_above_hull_meV_per_atom": 27, "cohesive_energy_eV_per_atom": 4.85, "band_gap_eV": 0.0, "states_at_fermi_level_per_eV_per_atom": 0.69, "unenhanced_sommerfeld_coefficient_mJ_per_K2_per_mol_of_atoms": 1.63, "density_g_per_cm3": 8.73, "volume_Å3_per_atom": 21.12, "magnetic_order": "none", "formation_energy_with_spin_orbit_eV_per_atom": -0.759, "band_gap_with_spin_orbit_eV": 0.0, "states_at_fermi_level_with_spin_orbit_per_eV_per_atom": 0.69, "dimensions_of_bonding": 3, "is_polar": false, "nearest_neighbours_Å": {"Rh–Sn": 2.6, "Rh–Zn": 2.61, "La–Rh": 3.39}, "neighbours": {"La": "8 Rh (4 at 3.39 and 4 at 3.51 Å), 6 Sn (4 at 3.41 and 2 at 3.45 Å) and 2 Zn at 3.45 Å [1 more Sn at 4.11 Å]", "Rh1 and Rh2": "4 Sn at 2.62 Å, 4 Rh at 3.14 Å and 4 La at 3.51 Å", "Rh3": "3 Sn (1 at 2.60 and 2 at 2.61 Å), 2 Zn at 2.61 Å and 4 La at 3.39 Å", "Zn": "4 Rh at 2.61 Å, 4 Sn at 3.14 Å and 4 La at 3.45 Å [distorted cuboctahedron]", "Sn1": "4 Rh at 2.61 Å, 4 Zn at 3.14 Å and 4 La at 3.45 Å", "Sn2": "5 Rh (1 at 2.60 and 4 at 2.62 Å) and 4 La at 3.41 Å"}, "lowest_mixture_of_other_formulas": [{"formula": "LaRhSn", "space_group": "P-62m", "share_of_atoms": 0.45, "formation_energy_eV_per_atom": -0.937, "structure_is_from": "the Materials Project"}, {"formula": "Rh3Zn2Sn", "space_group": "P-3m1", "share_of_atoms": 0.3, "formation_energy_eV_per_atom": -0.543, "structure_is_by_analogy": true}, {"formula": "LaRh2Sn2", "space_group": "P4/nmm", "share_of_atoms": 0.25, "formation_energy_eV_per_atom": -0.813, "structure_is_from": "OQMD"}], "energy_above_that_mixture_meV_per_atom": 27}, "structure": {"cell": {"a": 4.439, "c": 10.72}, "sites": [["La", "2g", 0, 0.5, 0.2539], ["Rh", "1a", 0, 0, 0], ["Rh", "1b", 0.5, 0.5, 0], ["Rh", "2g", 0, 0.5, 0.6275], ["Zn", "1c", 0.5, 0.5, 0.5], ["Sn", "1d", 0, 0, 0.5], ["Sn", "2g", 0, 0.5, 0.87]], "relaxed_in": "r²SCAN", "before_relaxation": {"source": "a calculated one from the Alexandria database", "space_group": "P-4m2", "cell": {"a": 4.435, "c": 10.921}, "sites": [["La", "2g", 0, 0.5, 0.254], ["Rh", "1a", 0, 0, 0], ["Rh", "1b", 0.5, 0.5, 0], ["Rh", "2g", 0, 0.5, 0.6301], ["Zn", "1c", 0.5, 0.5, 0.5], ["Sn", "1d", 0, 0, 0.5], ["Sn", "2g", 0, 0.5, 0.8698]]}}, "notes_on_the_results": {"notes": ["The formation energy is relative to double hcp La, fcc Rh, hcp Zn and grey Sn.", "No lower state came from starting with parallel or opposed spins."]}, "run_times": {"relaxation_and_ground_state": ["The learned potential PET-MAD, first guess at the structure, which DFT may not use (10 atoms): 11 s on 4 vCPUs (AMD EPYC).", "r²SCAN single point, 11 runs: from 12 s (10 atoms, 144 k-points, light settings) to 35 s (20 atoms, 72 k-points, spin-polarised, light settings) on 4 vCPUs (AMD EPYC), summing to 4.5 min.", "r²SCAN single point (20 atoms, 72 k-points, spin-polarised, light settings): 18 s on 16 vCPUs (AMD EPYC).", "r²SCAN relaxation (10 atoms, 196 k-points, 6 steps): 15 s on 16 vCPUs (AMD EPYC).", "r²SCAN single point with band energies (10 atoms, 200 k-points, bands at 121 k-points): 16 s on 16 vCPUs (AMD EPYC).", "r²SCAN single point with density of states (10 atoms, 147 k-points, 1,176-point k-mesh for the density of states): 14 s on 16 vCPUs (AMD EPYC).", "r²SCAN+SOC single point with density of states (10 atoms, 147 k-points, 1,176-point k-mesh for the density of states): 35 s on 16 vCPUs (AMD EPYC).", "Together these used 45 vCPU-minutes."]}}